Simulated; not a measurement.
{"formula": "Re4Si7", "space_group": "Cm", "property": "relaxed structure and ground state", "method": {"name": "PBE0", "program": "dft", "in_general": "The crystal is relaxed with density functional theory in a plane-wave PAW code, using PBE0, a hybrid functional with a quarter of exact exchange, with spin. DFT starts from a learned potential's guess (PET-MAD or PET-OMat) where that lies near the starting structure, and from the starting structure too where the guess goes far. A few collinear magnetic orders are tried wherever a moment survives, and the relaxation keeps the starting symmetry unless such an order lowers it. All this is at 0 K, for perfectly ordered crystals, without zero-point energy, spin–orbit coupling, a Hubbard U or long-range dispersion forces. Here r²SCAN relaxes each crystal first and searches its magnetic orders. PBE0 then relaxes it again on a coarser k-mesh, and its energy is corrected to the usual mesh by the change that r²SCAN shows between the two. In HSE06, where we tested it, that leaves an error of about 2 meV per atom in an insulator, and up to 20 in a metal. Where both functionals give a crystal no moments and a gap of over 0.15 eV, and r²SCAN shows that the coarser mesh displaces its structure, that is corrected in the same way.", "caveats": ["The semiconductor called ReSi₂ lacks an eighth of that Si. This is Re₄Si₇, with those vacancies ordered."]}, "structure": {"cell": {"a": 23.09, "b": 3.125, "c": 8.272, "beta": 92.83}, "sites": [["Re", "2a", 0, 0, 0], ["Re", "2a", 0.1164, 0, 0.8597], ["Re", "2a", 0.2459, 0, 0.7403], ["Re", "2a", 0.3712, 0, 0.6075], ["Re", "2a", 0.4971, 0, 0.4789], ["Re", "2a", 0.622, 0, 0.3694], ["Re", "2a", 0.7459, 0, 0.2568], ["Re", "2a", 0.8704, 0, 0.115], ["Si", "2a", 0.038, 0, 0.2848], ["Si", "2a", 0.0779, 0, 0.5743], ["Si", "2a", 0.174, 0, 0.1261], ["Si", "2a", 0.2031, 0, 0.4498], ["Si", "2a", 0.3285, 0, 0.3123], ["Si", "2a", 0.3428, 0, 0.8921], ["Si", "2a", 0.4524, 0, 0.1842], ["Si", "2a", 0.5307, 0, 0.78], ["Si", "2a", 0.5822, 0, 0.0731], ["Si", "2a", 0.6639, 0, 0.6779], ["Si", "2a", 0.7605, 0, 0.9709], ["Si", "2a", 0.7896, 0, 0.5464], ["Si", "2a", 0.9157, 0, 0.416], ["Si", "2a", 0.9256, 0, 0.7888]], "relaxed_in": "PBE0", "starting_structure": "a calculated one from the Materials Project", "before_relaxation": {"space_group": "Cm", "cell": {"a": 23.299, "b": 3.159, "c": 8.344, "beta": 92.85}, "sites": [["Re", "2a", 0, 0, 0], ["Re", "2a", 0.1162, 0, 0.8603], ["Re", "2a", 0.2461, 0, 0.7404], ["Re", "2a", 0.3714, 0, 0.6063], ["Re", "2a", 0.4967, 0, 0.479], ["Re", "2a", 0.6219, 0, 0.3702], ["Re", "2a", 0.746, 0, 0.2569], ["Re", "2a", 0.8705, 0, 0.114], ["Si", "2a", 0.0378, 0, 0.2848], ["Si", "2a", 0.0777, 0, 0.5751], ["Si", "2a", 0.1742, 0, 0.1253], ["Si", "2a", 0.2032, 0, 0.4507], ["Si", "2a", 0.3285, 0, 0.3119], ["Si", "2a", 0.3433, 0, 0.8905], ["Si", "2a", 0.4525, 0, 0.1844], ["Si", "2a", 0.5306, 0, 0.7798], ["Si", "2a", 0.5824, 0, 0.0745], ["Si", "2a", 0.6639, 0, 0.6784], ["Si", "2a", 0.7619, 0, 0.9712], ["Si", "2a", 0.7896, 0, 0.5455], ["Si", "2a", 0.9153, 0, 0.4139], ["Si", "2a", 0.9261, 0, 0.7871]]}}, "values": {"volume_Å3_per_atom": 13.55, "density_g_per_cm3": 10.49, "formation_energy_eV_per_atom": -0.558, "band_gap_eV": 0.92, "least_direct_gap_eV": 1.15, "magnetic_order": "none"}, "notes_on_the_results": {"notes": ["Relaxed Re₄Si₇: space group Cm, 22 atoms in the primitive cell, 13.55 Å³ per atom, 10.49 g/cm³", "Neighbours: Re1, Re3, Re4 and Re7 have 8 Si at 2.39 to 2.59 Å and 4 Re at 2.98 to 3.20 Å. Re2 and Re5 have 8 Si at 2.46 to 2.60 Å and 4 Re at 2.98 to 3.20 Å. Re6 has 10 Si at 2.50 to 2.86 Å and 4 Re (1 at 3.05, 1 at 3.07 and 2 at 3.13 Å). Re8 has 9 Si at 2.48 to 3.04 Å and 4 Re (2 at 3.13, 1 at 3.16 and 1 at 3.18 Å). Si1, Si4 and Si9 have 5 Re at 2.46 to 2.58 Å and 5 Si at 2.52 to 2.73 Å. Si2 has 5 Re (1 at 2.48, 2 at 2.53 and 2 at 2.55 Å) and 5 Si (1 at 2.52, 2 at 2.59 and 2 at 2.64 Å). Si3 has 5 Re (2 at 2.49, 1 at 2.52 and 2 at 2.86 Å) and 5 Si (2 at 2.65, 1 at 2.73 and 2 at 2.89 Å). Si5, Si7, Si10, Si12 and Si13 have 5 Re at 2.46 to 2.68 Å and 4 Si at 2.62 to 2.68 Å. Si6 has 4 Re (1 at 2.47, 2 at 2.48 and 1 at 2.51 Å) and 4 Si (2 at 2.57 and 2 at 2.64 Å). Si8 has 5 Re (2 at 2.53, 1 at 2.57 and 2 at 2.58 Å) and 5 Si (2 at 2.59, 1 at 2.65 and 2 at 2.89 Å). Si11 has 4 Re (1 at 2.41, 2 at 2.48 and 1 at 2.75 Å) and 4 Si (2 at 2.57 and 2 at 2.89 Å). Si14 has 4 Re (1 at 2.39, 2 at 2.47 and 1 at 3.04 Å) and 4 Si (2 at 2.64 and 2 at 2.89 Å).", "Formation energy: −0.558 eV per atom, from hcp Re (space group P6_3/mmc) and Si (space group Fd-3m).", "Magnetism: no moments. No lower state with moments came from a search in r²SCAN, or from a start with high spins in PBE0.", "r²SCAN had relaxed the crystal to 13.68 Å³ per atom.", "Band gap (PBE0): 0.92 eV, indirect, from the zone-boundary point k = (1, 0, 0) to a point near k = (0.99, 0.16, 0). The least direct gap is 1.15 eV, at the zone-boundary point k = (1, 0, 0). Here k is in the reciprocal axes of the conventional cell. On this structure r²SCAN has no gap."]}, "run_times": {"this_calculation": ["The learned potential PET-MAD, first guess at the structure, which DFT may not use (22 atoms): 14 s on 4 vCPUs (AMD EPYC).", "r²SCAN single point, 6 runs (22 atoms): from 15 s (40 k-points, spin-polarised) to 1.8 min (400 k-points) on 16 vCPUs (Intel Xeon), summing to 3.9 min.", "r²SCAN single point (22 atoms, 45 k-points): 18 s on 4 vCPUs (Intel Xeon).", "r²SCAN relaxation (22 atoms, 144 k-points, 6 steps): 36 s on 16 vCPUs (Intel Xeon).", "PBE0 single point, 3 runs (22 atoms): from 62 s (45 k-points) to 4.2 min (45 k-points, spin-polarised) on 16 vCPUs, summing to 6.5 min.", "PBE0 single point (22 atoms, 45 k-points, spin-polarised): 20 min on 16 vCPUs (Intel Xeon).", "PBE0 relaxation (22 atoms, 45 k-points, 7 steps): 87 s on 16 vCPUs (AMD EPYC).", "r²SCAN single point with band energies, 3 runs (22 atoms, 225 k-points): from 16 s (bands at 31 k-points) to 60 s (bands at 301 k-points) on 16 vCPUs, summing to 99 s.", "PBE0 single point with band energies (22 atoms, 80 k-points, bands at 4 k-points): 2.2 min on 16 vCPUs (AMD EPYC).", "Together these used 9.7 vCPU-hours."]}}